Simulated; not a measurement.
{"formula": "PbAlOsO6", "space_group": "P312", "property": "relaxed structure and formation energy", "method": {"name": "r²SCAN", "program": "dft", "known_error": "On oxides and halides in our tests, it missed measured formation enthalpies by 0.07 eV per atom and volumes by 1% on average. Its competing phases and elements may have used any of our builds. Put on one zero, their energies agreed within 0.13 meV per atom in nine of ten, but about one magnetic run in fifty ended in another state."}, "notes": ["A learned potential took the relaxation's first steps, and DFT finished it. No distortion of lower symmetry was looked for, except any that an order of spins or orbitals brings, so the crystal may be unstable against one.", "The values with spin–orbit coupling rest on a further run, with no atom moved and the spins started along c. All the others leave it out. In our tests on four compounds of Pb, formation energies lay 0.12 eV per atom below measured enthalpies on average without the coupling, and 0.03 below with it.", "The hull is built from a list of measured and predicted phases of these elements, in the same method. Most of those were relaxed by a learned potential and then loosely by DFT, which in a few left the potential's cell as it was.", "In our tests the cohesive energies of 22 transition metals missed by 0.4 eV per atom on average, and a compound carries its elements' errors in proportion.", "Without spin–orbit coupling, which lowers free atoms of Tl, Pb, Bi and Po, the cohesive energy is too high.", "The formation energy is relative to fcc Pb, fcc Al, hcp Os and O₂ molecules.", "Our list of phases has no other structure of this formula, so none was compared.", "Its gap is called direct or indirect in the zone of the magnetic cell, which is twice as large as the crystal's primitive cell and folds its bands.", "With spin–orbit coupling a gap in r²SCAN is usually too narrow, so it needn't be nearer the real one than the gap without.", "The magnetic orders were compared without spin–orbit coupling, which is strong on Os, and can change which is lowest.", "r²SCAN can choose the wrong magnetic order, or give one to a crystal that really has none."], "caution": "Some of these results are doubtful; see the notes after them.", "values": {"formation_energy_eV_per_atom": -1.711, "energy_above_hull_meV_per_atom": 33, "cohesive_energy_eV_per_atom": 5.22, "band_gap_eV": 0.16, "gap_is_direct": false, "least_direct_gap_eV": 0.22, "density_g_per_cm3": 7.52, "volume_Å3_per_atom": 12.77, "magnetic_order": "antiferromagnetic", "kind_of_order_is_decided_in_this_method": true, "net_moment_μB_per_formula_unit": 0.0, "formation_energy_with_spin_orbit_eV_per_atom": -1.675, "band_gap_with_spin_orbit_eV": 0.0, "dimensions_of_bonding": 3, "is_polar": false, "nearest_neighbours_Å": {"Al–O": 1.89, "Os–O": 1.89, "Pb–O": 2.49}, "neighbours": {"Pb": "6 O at 2.49 Å [PbO₆ octahedron, angles 86 to 94°]", "Al": "6 O at 1.89 Å [AlO₆ octahedron, angles 79 to 99°]", "Os": "6 O at 1.89 Å [OsO₆ octahedron, angles 79 to 99°]", "O": "1 Os at 1.89 Å, 1 Al at 1.89 Å (Os–O–Al 101°) and 1 Pb at 2.49 Å"}, "shortest_distances_of_other_pairs_Å": {"Al–Os": 2.92, "Pb–Al": 3.91, "Pb–Os": 3.91}, "lowest_mixture_of_other_formulas": [{"formula": "PbOsO4", "space_group": "P2_1/c", "share_of_atoms": 0.417, "formation_energy_eV_per_atom": -1.198, "structure_is_by_analogy": true}, {"formula": "Al2O3", "space_group": "R-3c", "share_of_atoms": 0.278, "formation_energy_eV_per_atom": -3.308, "structure_is_from": "the Materials Project"}, {"formula": "OsO4", "space_group": "C2/c", "share_of_atoms": 0.208, "formation_energy_eV_per_atom": -1.023, "structure_is_from": "the Materials Project"}, {"formula": "Pb3O4", "space_group": "P4_2/mbc", "share_of_atoms": 0.097, "formation_energy_eV_per_atom": -1.166, "structure_is_from": "the Materials Project"}], "energy_above_that_mixture_meV_per_atom": 33}, "structure": {"cell": {"a": 5.059, "c": 5.188}, "sites": [["Pb", "1a", 0, 0, 0], ["Al", "1d", "1/3", "2/3", 0.5], ["Os", "1f", "2/3", "1/3", 0.5], ["O", "6l", 0.3879, 0.0012, 0.7032]], "relaxed_in": "r²SCAN", "before_relaxation": {"source": "a calculated one from the Alexandria database", "space_group": "P312", "cell": {"a": 5.118, "c": 5.266}, "sites": [["Pb", "1a", 0, 0, 0], ["Al", "1d", "1/3", "2/3", 0.5], ["Os", "1f", "2/3", "1/3", 0.5], ["O", "6l", 0.3854, 0.0008, 0.7019]]}}, "notes_on_the_results": {"notes": ["Through its 6 O, Pb shares corners with 6 Al and 6 Os. Through its 6 O, Al shares edges with 3 Os, and corners with 6 Pb. Through its 6 O, Os shares edges with 3 Al, and corners with 6 Pb.", "With spin–orbit coupling it has no gap, as the valence and conduction bands touch.", "Without a U, the gap in r²SCAN of a compound with moments on an open d shell can be several times too narrow."]}, "run_times": {"relaxation_and_ground_state": ["The learned potential PET-MAD, first guess at the structure, which DFT may not use (9 atoms): 12 s on 4 vCPUs (Intel Xeon).", "r²SCAN single point, 7 runs (9 atoms): from 8 s (96 k-points, spin-polarised) to 18 s (384 k-points, spin-polarised, light settings) on 4 vCPUs (Intel Xeon), summing to 94 s.", "r²SCAN single point, 7 runs (spin-polarised): from 8 s (18 atoms, 196 k-points, light settings) to 48 s (36 atoms, 96 k-points, light settings) on 16 vCPUs (Intel Xeon), summing to 2.1 min.", "r²SCAN relaxation (9 atoms, 448 k-points, spin-polarised, 6 steps): 10 s on 16 vCPUs (Intel Xeon).", "r²SCAN single point with band energies, 2 runs (18 atoms, 500 k-points, spin-polarised): 17 s (bands at 35 k-points) and 27 s (bands at 72 k-points) on 16 vCPUs (Intel Xeon).", "r²SCAN single point with band energies (18 atoms, 75 k-points, bands at 9 k-points, spin-polarised): 28 s on 4 vCPUs (Intel Xeon).", "r²SCAN+SOC single point with band energies (18 atoms, 75 k-points, bands at 9 k-points): 20 s on 16 vCPUs (Intel Xeon).", "Together these used 63 vCPU-minutes."]}}